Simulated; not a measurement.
{"formula": "PaU2S6", "space_group": "Immm", "property": "orbital make-up of the electronic states", "method": {"name": "r²SCAN, with Löwdin's projections of the states", "program": "our DFT code", "known_error": "In our tests on 61 crystals, our DFT code and VASP agreed within 0.05 eV on a centre and 1 point on a share nine times in ten, but another choice of orbitals often changes a share by 10 to 60% of itself, and typically moves a centre by 0.1 eV, or by 0.3 for an early metal's d and 0.7 for a metal's p."}, "notes": ["Our DFT code projects the states on free atoms' orbitals, made orthogonal by Löwdin's method, and our own script averages over energy, so counts and shares are approximate.", "A shell's centre is the mean energy of the middle 80% of its filled states, over all its element's atoms, and its marks are the means around their 10% and 90% points. Its count includes its share of the bonds, so a formally empty shell has one too.", "Energies are from the Fermi level, and states are counted down to −12 eV, or −17 for Pa 6d, U 6d and S 3p. A shell may have gaps between its marks, so its centre is a mean and needn't be a level. Weight in a distant band can pull a mark far out, and the centre too.", "In reality the 5f states of Pa and U are much changed by spin–orbit coupling and by correlation, which are left out, so their figures are only a rough guide.", "Densities of states are of both spins, and are converged to about 5%, except beside narrow peaks and in dips. Those at the Fermi level are averaged over about 0.1 eV, so beside a steep edge they take in its tail.", "The rest of the states lies in shells that aren't named, such as most elements' outer s, or in no orbital, as between the atoms. Most metals' empty p shells aren't projected on, so their neighbours' counts and shares take in part of that weight.", "The d shells of Pa and U are wide enough to take in part of the neighbours' states, so their weight in the filled states and at the Fermi level can be too high.", "The remaining notes are on the crystal's structure and ground state.", "Few compounds of Pa have been made, so a missing competing phase is likelier than usual.", "A partly filled 5f shell has several states in r²SCAN, and a calculation can end in one that is up to 0.1 eV per atom above the lowest, with another gap and another ranking of the magnetic orders.", "The ground state's moments on uranium are the spins alone, without the orbital moments that spin–orbit coupling brings. The real moments on uranium, and their order, may be quite different, or they may vanish.", "r²SCAN puts the filled 5f levels of protactinium and uranium too high and the empty ones too low, which can close a gap, and then makes its magnetic order unreliable.", "r²SCAN can give a metal moments that are too large, or that the real one lacks, and can choose the wrong order."], "values": {"filled_shells": {"Pa 6d": {"electrons_per_atom": 2.5, "centre_eV": null, "lower_mark_eV": null, "upper_mark_eV": -2.5}, "Pa 5f": {"electrons_per_atom": 1.7, "centre_eV": -2.51, "lower_mark_eV": -4.2, "upper_mark_eV": -0.5}, "U 6d": {"electrons_per_atom": 2.1, "centre_eV": null, "lower_mark_eV": null, "upper_mark_eV": -2.3}, "U 5f": {"electrons_per_atom": 3.0, "centre_eV": -0.76, "lower_mark_eV": -3.0, "upper_mark_eV": -0.2}, "S 3p": {"electrons_per_atom": 4.4, "centre_eV": -3.58, "lower_mark_eV": -5.2, "upper_mark_eV": -2.0}}, "states_at_the_fermi_level_per_eV_per_atom": 0.32, "mean_states_per_eV_per_atom_in_ranges_from_the_fermi_level": {"−1.5 to 0 eV": 0.37, "−0.3 to 0 eV": 0.78, "0 to 0.3 eV": 0.5, "0 to 1.5 eV": 1.41}, "shares_at_the_fermi_level_percent": {"U 5f": 82, "Pa 5f": 8, "S 3p": 5, "U 6d": 3, "the rest": 1}, "states_at_the_fermi_level_per_eV_per_atom_of_its_element": {"Pa 6d": 0.013, "Pa 5f": 0.24, "U 6d": 0.042, "U 5f": 1.19, "S 3p": 0.024}}, "structure": {"cell": {"a": 4.588, "b": 6.555, "c": 13.898}, "sites": [["Pa", "2a", 0, 0, 0], ["U", "4i", 0, 0, 0.333], ["S", "4h", 0, 0.2578, 0.5], ["S", "8l", 0, 0.2467, 0.1629]], "relaxed_in": "r²SCAN", "starting_structure": "a calculated one from the Alexandria database"}, "ground_state": {"method": "r²SCAN", "program": "our DFT code", "energy_above_hull_meV_per_atom": 0, "magnetic_order": "ferromagnetic"}, "notes_on_the_results": {"notes": ["Part of Pa 6d lies far down, among the s bands, which pull its lower mark down to −13.3 eV, and can pull its centre too, which comes out at −6.01 eV, so neither is given as a value.", "Part of U 6d lies far down, among the s bands, which pull its lower mark down to −13.2 eV, and can pull its centre too, which comes out at −5.63 eV, so neither is given as a value.", "Within 1.5 eV of the Fermi level the density of states, per eV and atom and averaged over about 0.1 eV, is highest (3.04) at +0.70 eV. It stays above half of that from +0.48 to +0.88 eV. Unaveraged, it is under 0.002, as in a gap or a very light band, from about −1.58 to −0.63 eV."]}, "run_times": {"this_property": ["Our DFT code, r²SCAN single point with density of states (9 atoms, 576 k-points, 20×20×20 k-mesh for the density of states, spin-polarised): 4.1 min on 16 vCPUs (Intel Xeon)."]}}